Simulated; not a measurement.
{"formula": "CaNi4B", "space_group": "P6/mmm", "property": "Bader charges", "method": {"name": "r²SCAN, with Bader's analysis of the density", "program": "our DFT code", "known_error": "In our tests on over 100 crystals, our DFT code's and VASP's mean charges of an element differed by 0.01 e in the median, and by about 0.3 e at most, in perchlorates, where our DFT code's match a calculation with all the electrons."}, "notes": ["A Bader charge is not an oxidation state: in a salt it's usually smaller, and in an alloy it also counts how the atoms share the space.", "Our own script averages the atoms' charges, and gives any maximum of the density on a bond between two like atoms of a non-metal or metalloid to those atoms.", "Electrons between the atoms, as in an electride, count as an atom's unless the density has a maximum there."], "values": {"mean_charges_e": {"Ca": 1.34, "Ni": -0.27, "B": -0.28}, "mean_basin_volumes_Å3": {"Ca": 12.1, "Ni": 13.3, "B": 7.8}}, "structure": {"cell": {"a": 4.995, "c": 6.776}, "sites": [["Ca", "1a", 0, 0, 0], ["Ca", "1b", 0, 0, 0.5], ["Ni", "2c", "1/3", "2/3", 0], ["Ni", "6i", 0.5, 0, 0.2946], ["B", "2d", "1/3", "2/3", 0.5]], "relaxed_in": "r²SCAN", "starting_structure": "a measured one from the Crystallography Open Database"}, "ground_state": {"method": "r²SCAN", "program": "our DFT code", "energy_above_hull_meV_per_atom": 0, "magnetic_order": "none"}, "run_times": {"this_property": ["Our DFT code, r²SCAN single point with Bader charges (12 atoms, 800 k-points): 32 s on 4 vCPUs (AMD EPYC)."]}}